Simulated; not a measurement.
{"material": "amorphous Al₄₃Y₃₈Hf₁₉ oxide", "nominal_atomic_percent": {"Al": 16.57, "Hf": 7.32, "O": 61.46, "Y": 14.64}, "how_its_cells_were_made": "The learned potential PET-MAD-S 1.6 cooled 6 melts of about 100 atoms (starting temperature 3300 to 4300 K) at 73 to 96 K/ps, with its pressure corrected to DFT's, to 45% of their starting temperature, and then to 300 K in a few ps. VASP, in r²SCAN+rVV10 without spin, then relaxed each glass's atoms and volume at 0 K. Springs kept the hot anions from pairing. So fast a quench leaves more disorder than a real glass has, and the composition may really crystallise or unmix.", "cell": "Number 1 of 6. One cell's values scatter about the glass's.", "atoms_in_the_cell": {"Al": 17, "Hf": 7, "O": 62, "Y": 15}, "structure": {"method": "A learned potential's quench, last relaxed in r²SCAN+rVV10 by our DFT code.", "cubic_cell_side_angstrom": 11.02, "positions_angstrom": {"Al": [[2.88, 2.26, 2.38], [2.55, 6.31, 6.68], [2.13, 5.28, 9.25], [1.68, 10.6, 8.28], [0.88, 8.15, 9.6], [0.88, 6.45, 0.86], [5.91, 4.51, 5.17], [6.07, 9.73, 9.32], [3.56, 9.25, 3.19], [7.17, 7.4, 6.73], [9.77, 7.33, 4.8], [4.98, 4.12, 10.61], [4.21, 4.17, 7.8], [3.39, 3.76, 4.7], [10.38, 6.32, 7.59], [7.19, 0.74, 7.12], [10.23, 0.5, 6.94]], "Hf": [[8.51, 7.72, 9.67], [8.77, 6.55, 1.93], [10.06, 3.82, 10.98], [1.09, 8.93, 5.8], [6.57, 7.96, 3.82], [5.77, 0.86, 4.09], [7.23, 2.02, 9.76]], "O": [[2.21, 5.18, 5.34], [8.5, 3.61, 9.74], [8.67, 9.46, 10.5], [8.62, 10.91, 6.61], [4.63, 3.76, 6.17], [3.25, 4.48, 10.54], [1.99, 9.38, 4.03], [9.81, 6.05, 3.66], [10.61, 8.68, 4.08], [5.86, 2.61, 11.01], [5.86, 0.4, 6.09], [8.29, 6.26, 10.98], [9.81, 4.75, 6.89], [7.55, 2.43, 7.48], [6.86, 8.36, 8.47], [6.5, 1.25, 2.29], [4.24, 10.5, 4.23], [10.4, 7.34, 9.13], [9.99, 10.71, 1.95], [8.23, 7.97, 5.3], [5.5, 4.97, 1.0], [4.7, 4.9, 3.98], [0.12, 4.94, 1.28], [2.43, 10.6, 6.66], [5.82, 8.1, 5.77], [4.07, 2.06, 3.74], [2.4, 0.57, 9.49], [2.62, 3.96, 2.83], [3.32, 1.74, 0.79], [6.82, 3.17, 4.44], [6.75, 0.27, 8.76], [7.1, 6.12, 3.09], [1.46, 1.29, 2.81], [0.57, 4.25, 9.69], [0.83, 9.45, 10.78], [1.71, 6.74, 10.33], [2.64, 3.45, 8.25], [10.98, 0.14, 8.47], [5.61, 4.12, 8.91], [1.93, 6.77, 2.23], [10.53, 7.5, 1.23], [2.84, 7.9, 6.07], [2.23, 2.64, 5.49], [0.07, 10.72, 5.62], [8.5, 6.71, 7.8], [1.14, 5.85, 7.74], [8.86, 3.62, 1.65], [3.59, 5.82, 8.01], [8.89, 1.31, 4.07], [8.07, 8.36, 2.34], [10.82, 7.34, 6.19], [6.88, 10.08, 3.69], [10.99, 2.08, 0.25], [6.77, 5.61, 6.23], [5.87, 9.97, 0.04], [2.95, 9.66, 1.63], [4.41, 9.76, 8.77], [10.37, 2.17, 6.73], [8.35, 1.08, 10.99], [10.74, 3.39, 4.14], [4.7, 7.91, 3.05], [1.33, 8.88, 8.09]], "Y": [[7.54, 10.45, 1.37], [3.73, 10.68, 10.97], [10.27, 10.98, 10.59], [0.81, 5.09, 3.5], [9.04, 10.24, 4.43], [2.02, 2.54, 10.24], [2.26, 0.69, 4.76], [10.35, 1.88, 2.54], [4.0, 5.9, 2.23], [4.42, 9.56, 6.6], [0.89, 3.65, 6.82], [7.74, 4.6, 7.97], [8.99, 3.1, 5.3], [6.75, 3.45, 2.11], [0.69, 9.21, 2.11]]}}, "density": {"method": "The volume that VASP's r²SCAN+rVV10 gave after the learned potential's quench.", "known_error": "It was 4% from the measured density (root mean square) in 45 oxide glasses and dense films.", "g_per_cm3": 5.01}, "thermal_conductivity": {"method": "Calculated by the harmonic theory of Allen and Feldman, in r²SCAN+rVV10 without spin, by our plane-wave PAW DFT code. That relaxed the cell's atoms again at its volume, to 0.003 eV/Å, and found its force constants by perturbation theory, at 500 eV and Γ. They were interpolated to 4×4×4 wavevectors, with the long-ranged forces of the Born charges. A mode's diffusivity sums its couplings to the others by the heat flux, and we gave that sum's delta function a Gaussian's standard deviation of 1.2 meV, which is four spacings of the lower half of the modes. The modes have Bose–Einstein statistics, and the structure is frozen at every temperature. Anharmonicity, the long free paths of sound waves, any electrons' heat and a film's interfaces are left out.", "known_error": "It usually reads low, and it failed its check on films. For about 55 bulk oxide glasses at room temperature, it gave a median 0.8 of the measured value, and 0.65 to 1.1 for eight in ten. About a quarter of those were measured as diffusivities, which we multiplied by our own heat capacities. For 19 oxide and nitride films the median was 0.8 too, but that range was 0.5 to 1.6, and it predicted the changes between one laboratory's films no better than assuming none. In–Zn and In–Ga–Zn oxides read 0.45 to 0.75, and no oxide of Hf or Zr could be checked. Other temperatures are nearly unchecked, and the cold values can be much lower still, as Si₃N₄'s was at 100 K.", "cautions": ["Some of these results are doubtful; see the notes after them."], "at_300_k_w_per_m_k": 0.833, "along_x_y_and_z_at_300_k_w_per_m_k": [0.813, 0.798, 0.887], "by_temperature_w_per_m_k": {"100 K": 0.408, "150 K": 0.569, "200 K": 0.686, "250 K": 0.771, "300 K": 0.833, "400 K": 0.912, "500 K": 0.957, "600 K": 0.985}, "notes_on_the_results": {"cautions": ["In this cell, some interpolated modes away from Γ are imaginary, and are left out."]}}, "dielectric_response": {"method": "Perturbation theory in r²SCAN+rVV10 by our DFT code, on a shifted 2×2×2 mesh, with the ions' part from the harmonic modes at Γ. One soft mode can dominate that part in a cell.", "known_error": "These weren't themselves checked against measurements. In 356 oxide cells both constants were a median 2% above those of a method in VASP, whose static constant erred by about 25% against measured oxides. That one was 1.6 to 1.8 times too high for five of nine films with much La or Zr, and only 0.4 to 0.6 of the four highest measured constants, those of Nb₂O₅, SrTa₂O₆, LaLuO₃ and a bismuth borate.", "electronic_dielectric_constant": 3.38, "static_dielectric_constant": 12.5, "mean_born_charges_e": {"Al": 2.75, "Hf": 4.42, "O": -2.14, "Y": 3.66}}, "run_times": ["r²SCAN+rVV10 relaxation, perturbation theory with a field and Allen–Feldman sums in our DFT code (101 atoms): 500 s on 16 vCPUs (AMD EPYC)."]}